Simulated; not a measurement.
{"formula": "Ra2InO3Br", "space_group": "P4/nmm", "property": "relaxed structure and formation energy", "method": {"name": "r²SCAN", "program": "dft", "known_error": "On oxides and halides in our tests, it missed measured formation enthalpies by 0.07 eV per atom and volumes by 1% on average."}, "notes": ["A learned potential took the relaxation's first steps, and DFT finished it. No distortion of lower symmetry was looked for, except any that an order of spins or orbitals brings, so the crystal may be unstable against one.", "The values with spin–orbit coupling rest on a further run, with no atom moved. All the others leave it out.", "The hull is built from a list of measured and predicted phases of these elements, in the same method. Most of those were relaxed by a learned potential and then loosely by DFT, which in a few left the potential's cell as it was.", "A label such as Ra1 counts that element's sites, in the structure's order.", "Our list of phases has no other structure of this formula, so none was compared.", "Nearly all the compounds of Ra from which the hull is built are copies of like elements' compounds, so a missing competing phase is likelier than usual.", "Radium has no stable isotope, so this crystal is radioactive.", "The gap of an oxide of Zn, Cd, In or tetravalent Sn in r²SCAN is often half the real one."], "structure": {"origin_choice": 2, "cell": {"a": 4.318, "c": 16.103}, "sites": [["Ra", "2c", 0.25, 0.25, 0.0916], ["Ra", "2c", 0.25, 0.25, 0.3383], ["In", "2c", 0.25, 0.25, 0.7955], ["O", "2c", 0.25, 0.25, 0.9251], ["O", "4f", 0.75, 0.25, 0.2262], ["Br", "2c", 0.25, 0.25, 0.576]], "relaxed_in": "r²SCAN", "before_relaxation": {"source": "a guess, made by putting other elements into another crystal's structure, with its cell estimated from like compounds, by learned potentials and a fit to DFT's volumes", "space_group": "P4/nmm", "origin_choice": 2, "cell": {"a": 4.387, "c": 16.055}, "sites": [["Ra", "2c", 0.25, 0.25, 0.0919], ["Ra", "2c", 0.25, 0.25, 0.3373], ["In", "2c", 0.25, 0.25, 0.7955], ["O", "2c", 0.25, 0.25, 0.9271], ["O", "4f", 0.75, 0.25, 0.2264], ["Br", "2c", 0.25, 0.25, 0.5737]]}}, "values": {"formation_energy_eV_per_atom": -2.386, "energy_above_hull_meV_per_atom": 0, "cohesive_energy_eV_per_atom": 4.55, "band_gap_eV": 2.16, "gap_is_direct": false, "least_direct_gap_eV": 2.46, "density_g_per_cm3": 7.68, "volume_Å3_per_atom": 21.45, "magnetic_order": "none", "formation_energy_with_spin_orbit_eV_per_atom": -2.384, "band_gap_with_spin_orbit_eV": 2.17, "least_direct_gap_with_spin_orbit_eV": 2.32, "dimensions_of_bonding": 3, "is_polar": false, "nearest_neighbours_Å": {"In–O": 2.09, "Ra–O": 2.68, "Ra–Br": 3.35}, "neighbours": {"Ra1": "9 O (1 at 2.68, 4 at 3.06 and 4 at 3.07 Å)", "Ra2": "4 O at 2.81 Å, 5 Br (4 at 3.35 and 1 at 3.83 Å) and 4 In at 3.74 Å", "In": "5 O (1 at 2.09 and 4 at 2.19 Å) [InO₅ square pyramid]", "O1": "1 In at 2.09 Å and 5 Ra (1 at 2.68 and 4 at 3.07 Å)", "O2": "2 In at 2.19 Å (162° apart) and 4 Ra (2 at 2.81 and 2 at 3.06 Å)", "Br": "5 Ra (4 at 3.35 and 1 at 3.83 Å)"}, "shortest_distances_of_other_pairs_Å": {"Ra–In": 3.55, "Ra–Ra": 3.97}, "lowest_mixture_of_other_formulas": [{"formula": "Ra3In2O5Br2", "space_group": "I4/mmm", "share_of_atoms": 0.429, "formation_energy_eV_per_atom": -2.325, "structure_is_by_analogy": true}, {"formula": "Ra3In2O6", "space_group": "I4/mmm", "share_of_atoms": 0.393, "formation_energy_eV_per_atom": -2.304, "structure_is_by_analogy": true}, {"formula": "Ra2OBr2", "space_group": "Ibam", "share_of_atoms": 0.179, "formation_energy_eV_per_atom": -2.608, "structure_is_by_analogy": true}], "energy_above_that_mixture_meV_per_atom": -19}, "notes_on_the_results": {"notes": ["Through its 9 O, Ra1 shares faces with 5 Ra and 4 In, edges with 4 Ra, and corners with 8 Ra and 1 In. Through its 4 O and 5 Br, Ra2 shares faces with 5 Ra, edges with 4 Ra and 4 In, and corners with 8 Ra. Through its 5 O, In shares faces with 4 Ra, edges with 4 Ra, and corners with 1 Ra and 4 In (In–O–In 162°).", "The strongest bonds, judged by their lengths, form a three-dimensional network, which would be layers without the Ra–Br bonds of 3.83 Å or more.", "The formation energy is relative to bcc Ra, tetragonal In, O₂ molecules and solid Br₂.", "The relaxed crystal is itself among the listed phases, one built by analogy with a form of Ba₂InO₃Br.", "No moments survive from a start with parallel spins.", "The band gap is indirect, from M to Γ. The least direct gap lies at Γ."]}, "run_times": {"relaxation_and_ground_state": ["The learned potential PET-MAD, first guess at the structure, which DFT may not use (14 atoms): 12 s on 4 vCPUs (Intel Xeon).", "r²SCAN single point, 3 runs (14 atoms): from 18 s (32 k-points) to 52 s (32 k-points, spin-polarised) on 4 vCPUs (Intel Xeon), summing to 1.9 min.", "r²SCAN relaxation (14 atoms, 32 k-points, 8 steps): 2.0 min on 4 vCPUs (Intel Xeon).", "r²SCAN single point with band energies, 2 runs (14 atoms, 32 k-points): 24 s (bands at 13 k-points) and 43 s (bands at 42 k-points) on 4 vCPUs (Intel Xeon).", "r²SCAN+SOC single point with band energies (14 atoms, 32 k-points, bands at 11 k-points): 56 s on 16 vCPUs (Intel Xeon).", "Together these used 36 vCPU-minutes."]}}